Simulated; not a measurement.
{"formula": "Cs2KNpO5", "space_group": "Immm", "property": "refractive index and optical absorption", "method": {"name": "r²SCAN with spin–orbit coupling, by independent particles, with the shift that would give HSE06's gap without the coupling, and without excitons, local fields or phonons", "program": "dft", "known_error": "In our tests it missed 15 measured gaps of compounds of Tl, Pb or Bi by 0.4 eV on average, mostly too low, and eight refractive indices were 4% too high."}, "notes": ["Each transition is smeared by 0.1 eV, which limits how well an onset is placed.", "The remaining notes are on the crystal's structure and ground state.", "Where empty 5f levels set the gap, that in r²SCAN can be far narrower than a hybrid functional's, and we haven't tested it against measurement.", "With spin–orbit coupling a gap in r²SCAN is usually too narrow, so it needn't be nearer the real one than the gap without."], "caution": "Some of these results are doubtful; see the notes after them.", "structure": {"cell": {"a": 4.344, "b": 6.328, "c": 13.8}, "sites": [["Cs", "4i", 0, 0, 0.2759], ["K", "2b", 0, 0.5, 0.5], ["Np", "2d", 0.5, 0, 0.5], ["O", "2c", 0.5, 0.5, 0], ["O", "8l", 0, 0.2831, 0.1003]], "relaxed_in": "r²SCAN", "starting_structure": "a calculated one from the Alexandria database"}, "values": {"refractive_index_at_long_wavelengths": 1.86, "electronic_permittivity": 3.47, "refractive_index_at_589_nm": 1.92, "refractive_index_at_589_nm_by_polarisation": {"along a": 1.93, "along b": 1.9, "along c": 1.93}, "birefringence_at_long_wavelengths": 0.033, "birefringence_at_589_nm": 0.034, "abbe_number": null, "onset_of_direct_absorption_at_1_per_μm_eV": 2.84, "onset_above_band_gap_eV": 0.19, "onset_of_direct_absorption_at_10_per_μm_eV": 4.08, "direct_absorption_at_589_nm_per_μm": 0, "efficiency_of_an_ideal_solar_cell_0.5_μm_thick_by_direct_absorption_percent": 5.8}, "ground_state": {"method": "r²SCAN", "program": "dft", "energy_above_hull_meV_per_atom": 29, "magnetic_order": "none"}, "notes_on_the_results": {"notes": ["Every transition is moved up by 1.77 eV, which without the coupling would make the least direct gap 3.07 eV, as in HSE06. The coupling narrows r²SCAN's least direct gap by 0.33 eV, to 0.97 eV, which the shift makes 2.74 eV. It narrows r²SCAN's band gap by 0.39 eV, and the same change turns the 3.04 eV in HSE06 into 2.66 eV.", "Some polarisation reaches 1 per μm at 2.77 eV, and at 3.42 eV all of them do, a spread of 0.65 eV. By axis, it is first reached at 2.77 eV along a, 3.42 eV along b and 3.40 eV along c.", "Up to 10 eV, the mean ε₂, smoothed by 0.1 eV, has 6 peaks, of which the lowest in energy and the most prominent are 1.9 at 4.2 eV, 2.0 at 4.9 eV, 4.8 at 8.3 eV and 3.8 at 9.6 eV.", "The mean index rises by 0.0560 from 656 to 486 nm, for an Abbe number of 16.5, which doesn't count, since the crystal absorbs at or near those wavelengths.", "Sunlight (AM1.5G) offers 4.4 mA/cm² above the band gap of 2.66 eV, of which a film 500 nm thick on a mirror, with no reflection at its front, absorbs 2.7 by direct transitions. With only the radiative loss of a perfect absorber with that gap, a film's efficiency would be 5.8%. That is as uncertain as the absorption near the edge.", "Without the coupling, by the same functional and shift, absorption would reach 1 per μm at 3.99 eV, which is 0.95 eV above its band gap of 3.04 eV; the spread between polarisations would be 0.16 eV; the index at 589 nm would be 1.92; the Abbe number would be 20.8; a film's efficiency would be 0.6%.", "With an empty 5f shell, the real absorption can begin far under HSE06's gap. UO₃'s begins about 1 eV under it (Wei et al., Chem. Sci. 16, 6744, 2025), and uranyl salts absorb from 2.5 eV (Skrodzki et al., Sci. Rep. 8, 11629, 2018), though our HSE06 gives UO₂F₂ a gap of 5.0 eV. The shift exceeds the unshifted direct gap with the coupling, so the strength of the absorption near the edge is uncertain. r²SCAN misplaces the f levels of Np, so the transitions from or to them are unreliable.", "HSE06's own gap with the coupling is 2.54 eV, where this spectrum takes 2.66."]}, "run_times": {"this_property": ["HSE06 single point with band energies (9 atoms, 72 k-points, bands at 4 k-points): 63 s on 16 vCPUs (AMD EPYC).", "r²SCAN+SOC single point with band energies (9 atoms, 48 k-points, with a search for the band edges over many further k-points): 57 s on 16 vCPUs (AMD EPYC).", "r²SCAN+SOC single point with independent-particle optics (9 atoms, 243 k-points, 6,561-point k-mesh for the optics, 98 empty bands): 21 min on 32 vCPUs (Intel Xeon).", "r²SCAN single point with independent-particle optics (9 atoms, 243 k-points, 6,561-point k-mesh for the optics, 49 empty bands): 2.3 min on 16 vCPUs (AMD EPYC).", "r²SCAN single point with independent-particle optics (9 atoms, 96 k-points, 49 empty bands, k·p interpolation between the k-points): 2.4 min on 4 vCPUs (AMD EPYC).", "Together these used 13 vCPU-hours."]}}